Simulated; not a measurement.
{"formula": "Ti2Ni3Ir3", "space_group": "Pmmm", "property": "relaxed structure and formation energy", "method": {"name": "r²SCAN", "program": "dft", "known_error": "On magnetic metals in our tests, it missed measured formation enthalpies by 0.08 eV per atom and volumes by 2% on average. Its competing phases and elements may have used any of our builds. Put on one zero, their energies agreed within 0.13 meV per atom in nine of ten, but about one magnetic run in fifty ended in another state."}, "notes": ["A learned potential took the relaxation's first steps, and DFT finished it. No distortion of lower symmetry was looked for, except any that an order of spins or orbitals brings, so the crystal may be unstable against one.", "The values with spin–orbit coupling rest on a further run, with no atom moved and the spins started along c. All the others leave it out.", "The hull is built from a list of measured and predicted phases of these elements, in the same method. Most of those were relaxed by a learned potential and then loosely by DFT, which in a few left the potential's cell as it was.", "In our tests the cohesive energies of 22 transition metals missed by 0.4 eV per atom on average, and a compound carries its elements' errors in proportion.", "The states at the Fermi level are averaged over about 0.1 eV.", "A label such as Ni1 counts that element's sites, in the structure's order.", "The formation energy is relative to ω-Ti (lower in r²SCAN than its usual form), ferromagnetic fcc Ni and fcc Ir.", "Our list of phases has no other structure of this formula, so none was compared."], "caution": "Some of these results are doubtful; see the notes after them.", "values": {"formation_energy_eV_per_atom": -0.625, "energy_above_hull_meV_per_atom": 12, "cohesive_energy_eV_per_atom": 6.21, "band_gap_eV": 0.0, "states_at_fermi_level_per_eV_per_atom": 0.53, "unenhanced_sommerfeld_coefficient_mJ_per_K2_per_mol_of_atoms": 1.26, "density_g_per_cm3": 13.6, "volume_Å3_per_atom": 12.95, "magnetic_order": "ferromagnetic", "kind_of_order_is_decided_in_this_method": true, "net_moment_μB_per_formula_unit": 0.9, "formation_energy_with_spin_orbit_eV_per_atom": -0.624, "band_gap_with_spin_orbit_eV": 0.0, "states_at_fermi_level_with_spin_orbit_per_eV_per_atom": 0.55, "dimensions_of_bonding": 3, "is_polar": false, "nearest_neighbours_Å": {"Ni–Ir": 2.58, "Ti–Ni": 2.61}, "neighbours": {"Ti": "6 Ni (2 at 2.61, 2 at 2.66 and 2 at 2.68 Å) and 6 Ir (4 at 2.62 and 2 at 2.64 Å) [cuboctahedron]", "Ni1": "4 Ti at 2.61 Å, 4 Ni at 2.62 Å and 4 Ir at 2.62 Å [cuboctahedron]", "Ni2": "4 Ir at 2.58 Å, 4 Ni at 2.62 Å and 4 Ti at 2.66 Å [cuboctahedron]", "Ni3": "8 Ir (4 at 2.62 and 4 at 2.68 Å) and 4 Ti at 2.68 Å [cuboctahedron]", "Ir1": "4 Ni at 2.62 Å, 4 Ti at 2.64 Å and 4 Ir at 2.72 Å [cuboctahedron]", "Ir2": "6 Ni (2 at 2.58, 2 at 2.62 and 2 at 2.68 Å), 4 Ti at 2.62 Å and 2 Ir at 2.72 Å [cuboctahedron]"}, "shortest_distances_of_other_pairs_Å": {"Ti–Ti": 3.64}, "lowest_mixture_of_other_formulas": [{"formula": "TiNi2Ir", "space_group": "P4/mmm", "share_of_atoms": 0.583, "formation_energy_eV_per_atom": -0.587, "structure_is_from": "Alexandria"}, {"formula": "Ti5Ni4Ir11", "space_group": "P4/mmm", "share_of_atoms": 0.417, "formation_energy_eV_per_atom": -0.707, "structure_is_from": "our own calculations"}], "energy_above_that_mixture_meV_per_atom": 12}, "structure": {"cell": {"a": 3.636, "b": 3.762, "c": 7.576}, "sites": [["Ti", "2q", 0, 0, 0.2477], ["Ni", "1b", 0.5, 0, 0], ["Ni", "1e", 0, 0.5, 0], ["Ni", "1g", 0, 0.5, 0.5], ["Ir", "1d", 0.5, 0, 0.5], ["Ir", "2t", 0.5, 0.5, 0.2409]], "relaxed_in": "r²SCAN", "before_relaxation": {"source": "a calculated one from the Alexandria database", "space_group": "Pmmm", "cell": {"a": 3.69, "b": 3.783, "c": 7.606}, "sites": [["Ti", "2q", 0, 0, 0.2473], ["Ni", "1b", 0.5, 0, 0], ["Ni", "1e", 0, 0.5, 0], ["Ni", "1g", 0, 0.5, 0.5], ["Ir", "1d", 0.5, 0, 0.5], ["Ir", "2t", 0.5, 0.5, 0.241]]}}, "notes_on_the_results": {"notes": ["The relaxed crystal is itself among the listed phases, one from Alexandria.", "DFT often gives a metal weak moments that the real one lacks, so this one's may not be real."]}, "run_times": {"relaxation_and_ground_state": ["The learned potential PET-OMat, first guess at the structure, which DFT may not use (8 atoms): 13 s on 4 vCPUs (AMD EPYC).", "r²SCAN single point, 9 runs (8 atoms): from 13 s (100 k-points, spin-polarised) to 23 s (300 k-points, spin-polarised, light settings) on 4 vCPUs (AMD EPYC), summing to 2.8 min.", "r²SCAN single point, 9 runs (spin-polarised): from 15 s (8 atoms, 880 k-points) to 37 s (16 atoms, 147 k-points, light settings) on 16 vCPUs (AMD EPYC), summing to 3.9 min.", "r²SCAN relaxation, 2 runs (8 atoms, spin-polarised): 12 s (392 k-points, 5 steps) and 28 s (880 k-points, 4 steps) on 16 vCPUs (AMD EPYC).", "r²SCAN single point, 6 runs (16 atoms, 160 k-points, spin-polarised, light settings): 58 to 90 s each on 16 vCPUs (AMD EPYC), summing to 7.2 min.", "r²SCAN single point with band energies (8 atoms, 880 k-points, bands at 342 k-points, spin-polarised): 20 s on 16 vCPUs (AMD EPYC).", "r²SCAN single point with density of states (8 atoms, 160 k-points, 1,280-point k-mesh for the density of states, spin-polarised): 14 s on 16 vCPUs (AMD EPYC).", "r²SCAN+SOC single point with density of states (8 atoms, 160 k-points, 1,280-point k-mesh for the density of states): 32 s on 16 vCPUs (AMD EPYC).", "Together these used 3.6 vCPU-hours."]}}